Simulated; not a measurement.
{"property": "binding energies and charge levels of a defect pair", "host": "anatase TiO₂", "formula": "TiO2", "space_group": "I4_1/amd", "defect": "Al on a site of Ti next to N on a site of O", "symbol": "Al_Ti–N_O", "method": "The defects' values and the gaps are calculated by DFT, and not measured. The main ones are the hybrid HSE06's, with r²SCAN's beside them where those were obtained. The program is the DFT code, a plane-wave PAW code, at 420 eV, with one mean-value k-point in each supercell. In every functional the cell is held at r²SCAN's lattice, and the host's sites and the distances between them are r²SCAN's. At each charge r²SCAN relaxed many starts in the small cell (sites, bonds made or broken, spins and random moves), and the best of those in the main cell. HSE06 then relaxed the best few at the charges that might be stable, with further starts where a carrier might settle on one atom. Charged cells have Kumagai and Oba's correction (Phys. Rev. B 89, 195205), by our own code, with the static permittivity. Band edges are the perfect crystal's in the same functional, a hybrid's from a coarse mesh plus r²SCAN's change to a fine one, and they aren't shifted to the measured gap. As a check of the size, r²SCAN's lowest structures were relaxed again in the large cell. There is no spin–orbit coupling, dispersion term or vibrational energy. Each run's spin is collinear and fixed. Open shells with no net spin were tried only on dangling bonds in a covalent crystal, or where some moments had turned over by themselves. Holes on separate anions were mostly tried only with parallel spins, so their net spin is undecided.", "known_error": "Against 60 measured levels of pairs, most of them in Si and none a deep one in an oxide, this method's HSE06 missed by 0.09 eV on average and by at most 0.42, so close levels or spins may be in the wrong order, and 14 of the 60 came out metastable or at or beyond a band's edge. Against 18 measured binding energies HSE06 missed by 0.21 eV on average and by at most 0.74, nearly always binding too strongly. Other functionals' values weren't checked against measurements. Levels in wide-gap oxides and nitrides are probably less sure, since they move with the share of exact exchange. The large cell moved about 95% of r²SCAN's levels and bindings by 0.09 eV or less, though it tends to move a layered host's further. Searching 61 defects again, with three times the random moves, found a lower state in HSE06 for 5 of them, by 0.2 to 0.5 eV, and at 7 of 183 stable charges.", "definitions": "The two parts are nearest neighbours of their kinds of site, and an interstitial lies beside its partner or on an atom beside it. A binding energy is the separate parts' energy less the pair's, so it's positive where they attract. At a fixed charge the parts share it in the cheapest way that their counted states allow, which may leave a hole (h⁺) or an electron (e⁻) to the crystal. At a given Fermi level each has its own stable charge, and electrons come and go at that level. A neutral defect is the lowest of its neutral state and its charged ones with their carriers given to the crystal, at the band's edge or self-trapped. Each charge has the lowest sites, shape and spin that were found for it, so a level may join states on unlike sites. Levels are thermodynamic. Stable charges, structures and unlabelled values are HSE06's. A level at or just beyond an edge is of a localised state, and may lie inside the real gap, above all where HSE06's is too narrow. Another functional's values are for the same charges, from its own valence band, and may lie outside its own gap. They're left out where no such state was obtained in it, or its lowest isn't counted. A state isn't counted if a carrier has over 30% of its weight spread on the far half of the atoms, so shallow, hydrogen-like levels are missing, and such a donor or acceptor shows as charged across the gap. Nor is one in which the host breaks down at an extreme charge, by joining its anions with more holes than the parts bring or by further atoms leaving their sites, though most that have a milder charge's shape do count, as do most pairs with v_O at +2. Such states weren't searched in full. A state's energy is its cell's less the perfect cell's, with its electrons exchanged at the valence band's top and no reservoir for its atoms. Its nearest atoms are in Å from its middle. An atom's moment is the spin in its share of the cell, which can be a neighbour's dangling bond's. A small v is a vacancy.", "notes_with_values_in_HSE06_unless_they_name_another_method": ["Some of these results are doubtful; see the notes after them."], "band_gap_eV": {"HSE06": 3.65, "r2SCAN": 2.53}, "binding_energies": {"at_fixed_charge": [{"reaction": "Al_Ti(-1) + N_O(+7) → Al_Ti–N_O(+6)", "doubt": "Undecided, since in HSE06 it would move by -0.4 eV with the rearranged states that aren't counted.", "binding_eV": {"HSE06": 1.86, "r2SCAN": 1.83, "r2SCAN_in_the_large_cell": 1.85}}, {"reaction": "Al_Ti(-1) + N_O(+5) → Al_Ti–N_O(+4)", "binding_eV": {"HSE06": 0.96, "r2SCAN": 0.93, "r2SCAN_in_the_large_cell": 0.87}}, {"reaction": "Al_Ti(-1) + N_O(+2) → Al_Ti–N_O(+1)", "binding_eV": {"HSE06": 0.68, "r2SCAN": 0.6, "r2SCAN_in_the_large_cell": 0.59}}, {"reaction": "Al_Ti(-1) + N_O(-1) → Al_Ti–N_O(-2)", "binding_eV": {"HSE06": -0.34, "r2SCAN": -0.36, "r2SCAN_in_the_large_cell": -0.37}}], "by_fermi_level_in_HSE06": [{"fermi_level": "the host's own trapped hole's", "reaction": "Al_Ti(+1) + N_O(+7) + 2 e⁻ → Al_Ti–N_O(+6)", "doubt": "Undecided, since in HSE06 it would move by -2.1 eV with the rearranged states that aren't counted.", "binding_eV": {"HSE06": 1.52}}, {"fermi_level": "mid-gap", "reaction": "Al_Ti(-1) + N_O(+5) → Al_Ti–N_O(+6) + 2 e⁻", "binding_eV": {"HSE06": 1.06}}, {"fermi_level": "the conduction band's bottom", "reaction": "Al_Ti(-1) + N_O(-1) → Al_Ti–N_O(-2)", "binding_eV": {"HSE06": -0.34}}], "between_neutral_defects_in_HSE06": {"binding_eV": {"HSE06": 1.25}, "with_their_carriers_in_the_crystal": []}, "further_apart_in_r2SCAN": {"charge": -2, "about": "Some pairings beyond nearest neighbours, on the nearest pair's kinds of site, each relaxed once at its spin, with no search. A negative energy means that it's bound more strongly.", "pairings": [{"sites_apart_Å": 3.87, "energy_above_the_nearest_pair_eV": {"r2SCAN": -0.31}}, {"sites_apart_Å": 4.24, "energy_above_the_nearest_pair_eV": {"r2SCAN": -0.31}}, {"sites_apart_Å": 4.27, "energy_above_the_nearest_pair_eV": {"r2SCAN": -0.3}}]}}, "stable_charges_in_HSE06": [6, 4, 1, -2], "charge_transition_levels": [{"transition": "(+6/+4)", "above_valence_band_eV": {"HSE06": 1.87, "r2SCAN": 1.04, "r2SCAN_in_the_large_cell": 0.99}, "below_conduction_band_in_HSE06_eV": 1.78}, {"transition": "(+4/+1)", "above_valence_band_eV": {"HSE06": 2.26, "r2SCAN": 1.48, "r2SCAN_in_the_large_cell": 1.45}, "below_conduction_band_in_HSE06_eV": 1.38}, {"transition": "(+1/-2)", "above_valence_band_eV": {"HSE06": 2.4, "r2SCAN": 1.57, "r2SCAN_in_the_large_cell": 1.58}, "below_conduction_band_in_HSE06_eV": 1.25}], "levels_of_metastable_charges_between": [{"transition": "(+6/+5)", "above_valence_band_eV": {"HSE06": 2.63, "r2SCAN": 1.79}, "below_conduction_band_in_HSE06_eV": 1.02}, {"transition": "(+5/+4)", "above_valence_band_eV": {"HSE06": 1.12, "r2SCAN": 0.29}, "below_conduction_band_in_HSE06_eV": 2.53}, {"transition": "(+4/+3)", "above_valence_band_eV": {"HSE06": 2.44, "r2SCAN": 1.59}, "below_conduction_band_in_HSE06_eV": 1.21}, {"transition": "(+3/+2)", "above_valence_band_eV": {"HSE06": 2.42, "r2SCAN": 1.64}, "below_conduction_band_in_HSE06_eV": 1.23}, {"transition": "(+2/+1)", "above_valence_band_eV": {"HSE06": 1.94, "r2SCAN": 1.2}, "below_conduction_band_in_HSE06_eV": 1.71}, {"transition": "(+1/0)", "above_valence_band_eV": {"HSE06": 3.19, "r2SCAN": 2.27}, "below_conduction_band_in_HSE06_eV": 0.45}, {"transition": "(0/-1)", "above_valence_band_eV": {"HSE06": 2.03, "r2SCAN": 1.15}, "below_conduction_band_in_HSE06_eV": 1.61}, {"transition": "(-1/-2)", "above_valence_band_eV": {"HSE06": 1.98, "r2SCAN": 1.3}, "below_conduction_band_in_HSE06_eV": 1.67}], "parts_alone": {"Al_Ti": {"stable_charges_in_HSE06": [1, 0, -1], "charge_transition_levels": [{"transition": "(+1/0)", "above_valence_band_eV": {"HSE06": 0.61, "r2SCAN": -0.02, "r2SCAN_in_the_large_cell": -0.02}, "below_conduction_band_in_HSE06_eV": 3.04}, {"transition": "(0/-1)", "above_valence_band_eV": {"HSE06": 0.74, "r2SCAN": 0.1, "r2SCAN_in_the_large_cell": 0.11}, "below_conduction_band_in_HSE06_eV": 2.9}]}, "N_O": {"stable_charges_in_HSE06": [7, 5, -1], "charge_transition_levels": [{"transition": "(+7/+5)", "above_valence_band_eV": {"HSE06": 1.42, "r2SCAN": 0.59, "r2SCAN_in_the_large_cell": 0.5}, "below_conduction_band_in_HSE06_eV": 2.22}, {"transition": "(+5/-1)", "above_valence_band_eV": {"HSE06": 2.12, "r2SCAN": 1.31, "r2SCAN_in_the_large_cell": 1.31}, "below_conduction_band_in_HSE06_eV": 1.53}], "levels_of_metastable_charges_between": [{"transition": "(+7/+6)", "above_valence_band_eV": {"HSE06": 1.9, "r2SCAN": 1.02, "r2SCAN_in_the_large_cell": 0.95}, "below_conduction_band_in_HSE06_eV": 1.74}, {"transition": "(+6/+5)", "above_valence_band_eV": {"HSE06": 0.94, "r2SCAN": 0.16, "r2SCAN_in_the_large_cell": 0.05}, "below_conduction_band_in_HSE06_eV": 2.71}, {"transition": "(+5/+4)", "above_valence_band_eV": {"HSE06": 2.27, "r2SCAN": 1.37, "r2SCAN_in_the_large_cell": 1.41}, "below_conduction_band_in_HSE06_eV": 1.38}, {"transition": "(+4/+3)", "above_valence_band_eV": {"HSE06": 2.41, "r2SCAN": 1.52, "r2SCAN_in_the_large_cell": 1.49}, "below_conduction_band_in_HSE06_eV": 1.24}, {"transition": "(+3/+2)", "above_valence_band_eV": {"HSE06": 1.83, "r2SCAN": 1.21, "r2SCAN_in_the_large_cell": 1.17}, "below_conduction_band_in_HSE06_eV": 1.82}, {"transition": "(+2/+1)", "above_valence_band_eV": {"HSE06": 2.68, "r2SCAN": 1.79}, "below_conduction_band_in_HSE06_eV": 0.96}, {"transition": "(+1/0)", "above_valence_band_eV": {"HSE06": 1.83, "r2SCAN": 0.98}, "below_conduction_band_in_HSE06_eV": 1.82}, {"transition": "(0/-1)", "above_valence_band_eV": {"HSE06": 1.68, "r2SCAN": 0.99, "r2SCAN_in_the_large_cell": 1.0}, "below_conduction_band_in_HSE06_eV": 1.97}]}}, "states": [{"method": "HSE06", "charge": 6, "stable_for_fermi_levels_eV": [0.0, 1.87], "net_spin_μB": 0, "structure": "One Al lies between the sites, with 5 O at 1.79 to 1.89 Å. One N lies between the sites, with 3 O at 1.21 to 1.25 Å. A 3-fold site of O is empty, 2.99 Å from the Al and 2.38 Å from the N. Those two atoms are 3.57 Å apart. Of the host's other atoms, these have drawn apart: Ti–O from 1.99 to 2.69 Å, Ti–O from 1.93 to 2.81 Å, Ti–O from 1.93 to 2.78 Å and Ti–O from 1.99 to 2.97 Å.", "energy_eV": {"HSE06": 2135.663}, "of_which_Kumagai_Oba_correction_eV": 0.567, "nearest_atoms": ["Al -1.45 -1.41 0.33", "N 1.10 1.02 0.92", "O 2.09 0.55 0.42", "O 0.33 1.75 0.26", "O 0.81 0.79 2.11", "O -1.68 0.13 1.21", "O 0.35 -1.61 0.22", "O -1.52 -3.10 1.06", "O -1.47 -1.40 -1.53", "O -3.34 -1.51 0.34", "Ti 0.34 2.53 -1.80", "Ti 0.45 -1.84 -1.66", "O -1.48 2.12 -2.02", "O 2.17 2.13 -2.04"], "next_state_found": {"method": "HSE06", "higher_by_eV": {"HSE06": 0.03}, "net_spin_μB": 0, "structure": "One Al lies between the sites, with 5 O at 1.82 to 1.87 Å. One N lies between the sites, with 3 O at 1.20 to 1.27 Å and 1 Ti at 2.59 Å. A 6-fold site of Ti is empty, 2.50 Å from the Al and 1.16 Å from the N. A 3-fold site of O is empty, 2.94 Å from the Al and 2.87 Å from the N. The two empty sites are 1.93 Å apart. Those two atoms are 3.49 Å apart. Of the host's other atoms, these have drawn apart: Ti–O from 1.99 to 2.67 Å and O–Ti from 1.93 to 2.85 Å."}}, {"method": "HSE06", "charge": 5, "stable_for_fermi_levels_eV": null, "net_spin_μB": 1, "structure": "One Al lies between the sites, with 5 O at 1.81 to 1.88 Å. One N lies 0.94 Å from a 6-fold site of Ti, with 3 O at 1.29 to 1.33 Å and 1 Ti at 2.61 Å. A 3-fold site of O is empty, 2.92 Å from the Al and 2.70 Å from the N. Those two atoms are 3.30 Å apart. Of the host's other atoms, these have drawn apart: Ti–O from 1.93 to 2.55 Å. Its largest moments, in μB, are 0.50 on N, 0.15 on O, 0.13 on O and 0.12 on O.", "energy_eV": {"HSE06": 2138.29}, "of_which_Kumagai_Oba_correction_eV": 0.252}, {"method": "HSE06", "charge": 4, "stable_for_fermi_levels_eV": [1.87, 2.26], "net_spin_μB": 0, "structure": "One N lies between the sites, with 2 O at 1.24 to 1.25 Å and 1 Ti at 2.70 Å. One Al lies 0.39 Å from a 6-fold site of Ti, with 5 O at 1.75 to 2.10 Å. A 3-fold site of O is empty, 2.03 Å from the N and 2.27 Å from the Al. Those two atoms are 2.82 Å apart. Of the host's other atoms, these have drawn apart: Ti–O from 1.93 to 2.88 Å, O–Ti from 1.99 to 2.68 Å and Ti–O from 1.99 to 2.62 Å.", "energy_eV": {"HSE06": 2139.406}, "of_which_Kumagai_Oba_correction_eV": 0.213, "nearest_atoms": ["N -1.37 -0.47 0.09", "Al 0.79 1.34 0.20", "O -2.57 -0.78 0.11", "O -1.23 0.77 0.14", "O 0.57 -2.21 -1.38", "O 0.53 3.00 -0.27", "O 2.49 1.00 0.57", "O 0.47 1.07 1.97", "O 0.70 0.89 -1.57", "Ti 0.62 -0.71 -2.41", "Ti 0.59 -3.05 0.21", "O -1.29 -3.01 0.60", "Ti -3.43 1.27 0.14"], "next_state_found": {"method": "HSE06", "higher_by_eV": {"HSE06": 0.15}, "net_spin_μB": 0, "structure": "One N lies between the sites, with 2 O at 1.24 to 1.25 Å. One Al lies 0.30 Å from a 6-fold site of Ti, with 6 O at 1.77 to 2.12 Å. A 3-fold site of O is empty, 2.15 Å from the N and 4.53 Å from the Al. Those two atoms are 2.55 Å apart. Of the host's other atoms, these have drawn apart: Ti–O from 1.93 to 2.92 Å, Ti–O from 1.99 to 2.67 Å and Ti–O from 1.99 to 2.62 Å."}}, {"method": "HSE06", "charge": 3, "stable_for_fermi_levels_eV": null, "net_spin_μB": 1, "structure": "One N lies between the sites, with 2 O at 1.35 to 1.36 Å and 1 Ti at 2.68 Å. One Al lies 0.33 Å from a 6-fold site of Ti, with 5 O at 1.76 to 2.00 Å. A 3-fold site of O is empty, 1.93 Å from the N and 2.25 Å from the Al. Those two atoms are 2.70 Å apart. Of the host's other atoms, these have drawn apart: Ti–O from 1.93 to 2.71 Å. Its largest moments, in μB, are 0.68 on N, 0.12 on O and 0.12 on O.", "energy_eV": {"HSE06": 2141.844}, "of_which_Kumagai_Oba_correction_eV": 0.056}, {"method": "HSE06", "charge": 2, "stable_for_fermi_levels_eV": null, "net_spin_μB": 0, "structure": "One Al lies 0.55 Å from a 6-fold site of Ti, with 4 O at 1.77 to 1.87 Å and 1 N at 1.97 Å. One N lies between the sites, with 1 O at 1.21 Å, 1 Al at 1.97 Å and 1 Ti at 2.09 Å. A 3-fold site of O is empty, 2.44 Å from the Al and 1.46 Å from the N. Those two atoms are 1.97 Å apart.", "energy_eV": {"HSE06": 2144.262}, "of_which_Kumagai_Oba_correction_eV": 0.022}, {"method": "HSE06", "charge": 1, "stable_for_fermi_levels_eV": [2.26, 2.4], "net_spin_μB": 1, "structure": "One Al lies 0.47 Å from a 6-fold site of Ti, with 4 O at 1.77 to 1.89 Å and 1 N at 1.89 Å. One N lies between the sites, with 1 O at 1.32 Å, 1 Al at 1.89 Å and 1 Ti at 1.94 Å. A 3-fold site of O is empty, 2.35 Å from the Al and 1.33 Å from the N. Those two atoms are 1.89 Å apart. Its largest moments, in μB, are 0.64 on N and 0.30 on O.", "energy_eV": {"HSE06": 2146.197}, "of_which_Kumagai_Oba_correction_eV": -0.035, "nearest_atoms": ["Al 0.00 1.13 0.74", "N 0.00 -0.02 -0.76", "O 0.00 0.68 -1.87", "O 0.00 2.70 -0.08", "O 0.00 0.85 2.51", "O 1.86 0.88 0.92", "O -1.87 0.88 0.92", "Ti -0.01 -1.31 -2.21", "Ti 0.00 -3.30 0.51", "O -0.01 -3.00 -1.38"], "next_state_found": {"method": "HSE06", "higher_by_eV": {"HSE06": 0.05}, "net_spin_μB": 1, "structure": "One O lies between the sites, with 1 N at 1.34 Å, 1 Al at 1.84 Å, 1 Ti at 2.02 Å and 2 O at 2.60 to 2.61 Å. One Al lies 0.48 Å from a 6-fold site of Ti, with 5 O at 1.76 to 1.88 Å. One N lies on a 3-fold site of O, with 1 O at 1.34 Å and 2 Ti at 1.97 to 2.15 Å. A 3-fold site of O is empty, 1.26 Å from the O, 2.35 Å from the Al and 2.53 Å from the N. Its largest moments, in μB, are 0.71 on N and 0.23 on O."}}, {"method": "HSE06", "charge": 0, "stable_for_fermi_levels_eV": null, "net_spin_μB": 0, "structure": "One O lies between the sites, with 1 N at 1.39 Å, 1 Al at 1.83 Å and 1 Ti at 1.93 Å. One Al lies 0.44 Å from a 6-fold site of Ti, with 5 O at 1.78 to 1.89 Å. One N lies on a 3-fold site of O, with 1 O at 1.39 Å and 2 Ti at 1.79 to 2.05 Å. A 3-fold site of O is empty, 1.05 Å from the O, 2.28 Å from the Al and 2.42 Å from the N.", "energy_eV": {"HSE06": 2149.392}, "of_which_Kumagai_Oba_correction_eV": 0}, {"method": "HSE06", "charge": -1, "stable_for_fermi_levels_eV": null, "net_spin_μB": 1, "structure": "One N lies on a 3-fold site of O, with 2 Ti at 1.93 to 2.07 Å, 1 Al at 1.95 Å and 1 O at 2.50 Å. One Al lies on a 6-fold site of Ti, with 5 O at 1.88 to 1.95 Å and 1 N at 1.95 Å. Those two atoms are 1.95 Å apart. Its largest moments, in μB, are 0.84 on N.", "energy_eV": {"HSE06": 2151.425}, "of_which_Kumagai_Oba_correction_eV": 0.089}, {"method": "HSE06", "charge": -2, "stable_for_fermi_levels_eV": [2.4, 3.65], "net_spin_μB": 0, "structure": "One N lies on a 3-fold site of O, with 2 Ti at 1.80 to 1.86 Å and 1 Al at 1.95 Å. One Al lies on a 6-fold site of Ti, with 5 O at 1.90 to 1.95 Å and 1 N at 1.95 Å. Those two atoms are 1.95 Å apart.", "energy_eV": {"HSE06": 2153.401}, "of_which_Kumagai_Oba_correction_eV": 0.224, "nearest_atoms": ["N 0.96 0.00 0.19", "Al -0.96 0.00 -0.19", "Ti 2.72 0.00 -0.18", "Ti 0.95 0.00 2.05", "O -2.82 0.00 0.18", "O -0.96 1.88 -0.58", "O -0.96 -1.88 -0.58", "O -0.95 0.00 -2.12", "O -0.98 0.00 1.76", "O 2.88 0.00 1.80"], "next_state_found": {"method": "HSE06", "higher_by_eV": {"HSE06": 0.1}, "net_spin_μB": 0, "structure": "One N lies on a 3-fold site of O, with 2 Ti at 1.81 Å and 1 Al at 1.97 Å. One Al lies on a 6-fold site of Ti, with 5 O at 1.92 to 1.93 Å and 1 N at 1.97 Å. Those two atoms are 1.97 Å apart."}}], "search": {"charges_tried": [-4, -3, -2, -1, 0, 1, 2, 3, 4, 5, 6, 7, 8], "r2SCAN_relaxations_in_the_small_cell": 698, "r2SCAN_relaxations_in_the_main_cell": 89, "HSE06_relaxations": 40}, "host_crystal": {"lattice": "relaxed in r²SCAN", "primitive_cell_Å": ["-3.7778 0.0000 0.0000", "0.0000 -3.7778 0.0000", "1.8889 1.8889 4.7916"], "atoms_Å": ["Ti 0.0000 -0.9445 1.1979", "Ti -1.8889 -0.9445 3.5937", "O 0.0000 -2.8334 0.7885", "O -1.8889 0.9445 4.0031", "O 0.0000 -0.9445 3.1843", "O -1.8889 -0.9445 1.6073"], "static_permittivity_in_r2SCAN_xx_yy_zz": [57.0, 57.0, 27.0], "supercells": {"small": {"atoms": 72, "nearest_image_Å": 9.6}, "main": {"atoms": 162, "nearest_image_Å": 12.8, "matrix": [[2, -1, 2], [1, -2, -2], [4, 1, 1]], "k_point": [0.23, -0.23, -0.208]}, "large": {"atoms": 324, "nearest_image_Å": 16.5}}}, "notes_on_the_results": {"notes_with_values_in_HSE06_unless_they_name_another_method": ["Al_Ti–N_O(+6) fits a point charge poorly, so its correction may be off by 0.2 eV, by a rough estimate.", "Al_Ti–N_O(0) has more of the host's atoms off their sites than at -2, so its further carriers may be held by the rearranged host as much as by the defect.", "Al_Ti(+1) has a state in which atoms of the host have joined or left their sites to take the further holes, which isn't counted. It would lie under the less positive charges for a Fermi level below 1.10 eV. The state that is given lies 0.86 eV above it.", "Al_Ti(+2) has a state in which atoms of the host have joined or left their sites to take the further holes, which isn't counted. It would lie under the less positive charges for a Fermi level below 1.19 eV.", "N_O(+7) has more of the host's atoms off their sites than at -1, so its further carriers may be held by the rearranged host as much as by the defect.", "N_O(+7) fits a point charge poorly, so its correction may be off by 0.2 eV, by a rough estimate.", "N_O(+7) has a state in which atoms of the host have joined or left their sites, which isn't counted, whether the host or a guest holds the further holes. It would lie under the less positive charges for a Fermi level below 1.62 eV. The state that is given lies 0.39 eV above it.", "In HSE06 the host traps a hole by itself, 0.51 eV from the band's edge, so a further one that a defect holds no more than 0.05 eV deeper isn't counted."]}, "run_times": ["search of many r²SCAN relaxations, four at a time, in the small cell, 15 runs (72 atoms): 257 to 2,087 s each on 16 vCPUs (AMD EPYC).", "r²SCAN relaxation, in the main cell, 95 runs: 55 to 548 s each on 8 vCPUs (AMD EPYC, Intel Xeon).", "HSE06 band edges, in the primitive cell (6 atoms): 9 s on 32 vCPUs (AMD EPYC).", "r²SCAN band edges, in the primitive cell, 2 runs (6 atoms): 6 to 23 s each on 32 vCPUs (AMD EPYC).", "HSE06 relaxation, in the main cell, 41 runs: 6 to 25 s each on one H100.", "r²SCAN relaxation, in the large cell, 6 runs: 5 to 16 s each on one H100."]}